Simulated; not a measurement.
{"formula": "Tl4Y3NpTe8", "space_group": "R-3m", "property": "relaxed structure and formation energy", "method": {"name": "r²SCAN+rVV10", "program": "dft", "known_error": "On compounds of Pa to Cm in our tests, with or without rVV10, it missed over 50 measured formation enthalpies by 0.07 to 0.08 eV per atom and 147 volumes by 2.2% on average."}, "notes": ["A learned potential took the relaxation's first steps, and DFT finished it. No distortion of lower symmetry was looked for, except any that an order of spins or orbitals brings, so the crystal may be unstable against one.", "The values with spin–orbit coupling rest on a further run, with no atom moved and the spins started along c. All the others leave it out. With Pa to Cm we haven't tested the coupling's effect on the formation energy against measurement, and it can differ much between functionals and between programs.", "The hull is built from a list of measured and predicted phases of these elements, in the same method. Most of those were relaxed by a learned potential and then loosely by DFT, which in a few left the potential's cell as it was.", "In our tests the cohesive energies of 22 transition metals missed by 0.4 eV per atom on average, and a compound carries its elements' errors in proportion.", "In our tests the cohesive energies of Th to Cm missed by up to 1 eV per atom.", "Without spin–orbit coupling, which lowers free atoms of Tl, Pb, Bi and Po, the cohesive energy is too high.", "A label such as Tl1 counts that element's sites, in the structure's order.", "The formation energy is relative to hcp Tl, hcp Y (ferromagnetic in r²SCAN+rVV10, unlike the real metal; the moments lower that metal by about 40 meV per Y atom), α-Np and trigonal Te.", "Our list of phases has no other structure of this formula, so none was compared.", "A partly filled 5f shell has several states in r²SCAN, and a calculation can end in one that is up to 0.1 eV per atom above the lowest, with another gap and another ranking of the magnetic orders.", "The moments on neptunium are the spins alone, without the orbital moment, which opposes the spin and is usually as large or larger. The real moments on neptunium, and their order, may be quite different, or they may vanish.", "Neptunium has no stable isotope, so this crystal is radioactive.", "With moments on an open 5f shell, the gap in r²SCAN+rVV10 was typically one to two thirds of HSE06's in our tests, both without spin–orbit coupling, which may narrow them.", "With spin–orbit coupling a gap in r²SCAN+rVV10 is usually too narrow, so it needn't be nearer the real one than the gap without.", "r²SCAN+rVV10 can choose the wrong magnetic order, or give one to a crystal that really has none."], "caution": "Some of these results are doubtful; see the notes after them.", "values": {"formation_energy_eV_per_atom": -1.185, "energy_above_hull_meV_per_atom": 2, "cohesive_energy_eV_per_atom": 4.15, "band_gap_eV": 0.89, "density_g_per_cm3": 7.04, "volume_Å3_per_atom": 34.52, "magnetic_order": "antiferromagnetic", "kind_of_order_is_decided_in_this_method": false, "net_moment_μB_per_formula_unit": 0.0, "formation_energy_with_spin_orbit_eV_per_atom": -1.133, "band_gap_with_spin_orbit_eV": 0.71, "dimensions_of_bonding": 3, "is_polar": false, "nearest_neighbours_Å": {"Y–Te": 3.09, "Np–Te": 3.14, "Tl–Te": 3.4}, "neighbours": {"Tl1": "6 Te at 3.40 Å [TlTe₆ octahedron, angles 80 to 100°]", "Tl2": "6 Te at 3.45 Å [TlTe₆ octahedron, angles 80 to 100°]", "Y": "6 Te (4 at 3.09 and 2 at 3.10 Å) [YTe₆ octahedron]", "Np": "6 Te at 3.14 Å [NpTe₆ octahedron]", "Te1": "3 Y at 3.10 Å and 3 Tl at 3.45 Å", "Te2": "2 Y at 3.09 Å, 1 Np at 3.14 Å and 3 Tl (1 at 3.40 and 2 at 3.45 Å)"}, "lowest_mixture_of_other_formulas": [{"formula": "TlYTe2", "space_group": "R-3m", "share_of_atoms": 0.75, "formation_energy_eV_per_atom": -1.244, "structure_is_from": "the Materials Project"}, {"formula": "TlNpTe2", "space_group": "R-3m", "share_of_atoms": 0.25, "formation_energy_eV_per_atom": -1.017, "structure_is_from": "OQMD"}], "energy_above_that_mixture_meV_per_atom": 2}, "structure": {"cell": {"a": 8.891, "c": 24.205}, "sites": [["Tl", "3a", 0, 0, 0], ["Tl", "9e", 0.5, 0, 0], ["Y", "9d", 0.5, 0, 0.5], ["Np", "3b", 0, 0, 0.5], ["Te", "6c", 0, 0, 0.2384], ["Te", "18h", 0.1639, 0.8361, 0.0942]], "relaxed_in": "r²SCAN+rVV10", "before_relaxation": {"source": "a calculated one from the Alexandria database", "space_group": "R-3m", "cell": {"a": 8.938, "c": 24.493}, "sites": [["Tl", "3a", 0, 0, 0], ["Tl", "9e", 0.5, 0, 0], ["Y", "9d", 0.5, 0, 0.5], ["Np", "3b", 0, 0, 0.5], ["Te", "6c", 0, 0, 0.2378], ["Te", "18h", 0.1649, 0.8351, 0.0952]]}}, "notes_on_the_results": {"notes": ["Through its 6 Te, Tl1 shares edges with 6 Tl and 6 Y, and corners with 6 Np. Through its 6 Te, Tl2 shares edges with 6 Tl, 4 Y and 2 Np, and corners with 6 Y. Through its 6 Te, Y shares edges with 6 Tl, 4 Y and 2 Np, and corners with 6 Tl. Through its 6 Te, Np shares edges with 6 Tl and 6 Y, and corners with 6 Tl.", "The magnetic order is undecided, since the lowest states are too close to rank with confidence. The spins lie 8.9 Å or more apart and hardly couple, so they would be paramagnetic at all but the lowest temperatures.", "Whether the band gap is direct is left open, since the calculated cell, of 32 atoms, is nearly 8 copies of a smaller one, whose bands it folds together.", "Spin–orbit coupling changes the gap by at most a third, and on average narrows the direct gaps by under a third of the least one, so the bands are taken not to be inverted by it. Its band edges weren't searched for again with spin–orbit coupling, so its gap with that may be too wide.", "A run with spin–orbit coupling can settle in several states, so it was started both afresh and from the saved density of a run without the coupling. The start from the density gives the values with the coupling, since it ended 300 meV per Np atom below the fresh start, which had a gap of 0.14 eV. These starts can't rule out a still lower state. Each run that read the density was on the DFT code, and its time includes a repeat of the run that saved it."]}, "run_times": {"relaxation_and_ground_state": ["The learned potential PET-OMat, first guess at the structure, which DFT may not use (16 atoms): 7 s on 4 vCPUs (AMD EPYC).", "r²SCAN+rVV10 single point, 3 runs (16 atoms, spin-polarised): from 72 s (16 k-points, light settings) to 2.0 min (16 k-points) on 4 vCPUs (Intel Xeon), summing to 4.8 min.", "r²SCAN+rVV10 single point, 3 runs (32 atoms, spin-polarised, light settings): from 41 s (16 k-points) to 57 s (8 k-points) on 16 vCPUs, summing to 2.4 min.", "r²SCAN+rVV10 relaxation, 4 runs (spin-polarised): from 1.8 min (16 atoms, 16 k-points, 6 steps) to 5.3 min (32 atoms, 49 k-points, 3 steps) on 16 vCPUs (Intel Xeon), summing to 12 min.", "r²SCAN+rVV10 single point with band energies, 3 runs (32 atoms, spin-polarised): from 2.2 min (49 k-points, bands at 4 k-points) to 6.0 min (49 k-points, bands at 26 k-points) on 16 vCPUs (Intel Xeon), summing to 11 min.", "r²SCAN+rVV10+SOC single point with band energies, 2 runs (32 atoms, 16 k-points, bands at 8 k-points): 27 to 33 min each on 16 vCPUs (Intel Xeon).", "Together these used 23 vCPU-hours."]}}